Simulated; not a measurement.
{"formula": "Nb5FeRu10B4", "space_group": "P4/m", "property": "electric field gradients and quadrupole couplings", "method": {"name": "r²SCAN", "program": "dft", "known_error": "In our tests on 74 crystals, none a known magnet or with a U, 83 quadrupole couplings lay typically 10% from the measured ones, but small ones can be far off, and in four salts with nearly degenerate d orbitals Fe's Mössbauer splittings were mostly 1.6 to 3 times too large."}, "notes": ["The gradients are for atoms at rest. Vzz is the tensor's principal value of largest size. A coupling is the size of eQVzz/h, for the isotope's tabulated quadrupole moment Q (Stone, IAEA, INDC(NDS)-0833, 2021). A site's number counts its element's sites in the structure's order.", "The gradients are those of the magnetic state, whose order, uneven filling of the orbitals or slight distortion can give a site a gradient or an asymmetry that the structure's symmetry forbids. Where it makes a site's atoms differ, the largest is given. An NQR line leaves out the hyperfine field of that order, which would split it.", "The remaining notes are on the crystal's structure and ground state.", "r²SCAN can give a metal moments that are too large, or that the real one lacks, and can choose the wrong order."], "caution": "Some of these results are doubtful; see the notes after them.", "structure": {"cell": {"a": 9.312, "c": 2.997}, "sites": [["Nb", "1a", 0, 0, 0], ["Nb", "4j", 0.1791, 0.3258, 0], ["Fe", "1c", 0.5, 0.5, 0], ["Ru", "2f", 0, 0.5, 0.5], ["Ru", "4k", 0.0726, 0.7808, 0.5], ["Ru", "4k", 0.2862, 0.5693, 0.5], ["B", "4j", 0.1288, 0.6175, 0]], "relaxed_in": "r²SCAN", "starting_structure": "a guess, made by putting other elements into another crystal's structure, and relaxing or resizing it with learned potentials"}, "values": {"sites": {"Nb1": {"Vzz_1e21_V_per_m2": -2.27, "asymmetry": 0.0, "isotope": "93Nb", "quadrupole_coupling_size_MHz": 17.6, "highest_NQR_line_MHz": 2.93}, "Nb2": {"Vzz_1e21_V_per_m2": 3.65, "asymmetry": 0.68, "isotope": "93Nb", "quadrupole_coupling_size_MHz": 28.2, "highest_NQR_line_MHz": 4.52}, "Fe": {"Vzz_1e21_V_per_m2": -1.32, "asymmetry": 0.0}, "Ru1": {"Vzz_1e21_V_per_m2": 5.94, "asymmetry": 0.78, "isotope": "101Ru", "quadrupole_coupling_size_MHz": 66.0, "highest_NQR_line_MHz": 18.1}, "Ru2": {"Vzz_1e21_V_per_m2": -3.0, "asymmetry": 0.16, "isotope": "101Ru", "quadrupole_coupling_size_MHz": 33.4, "highest_NQR_line_MHz": 9.96}, "Ru3": {"Vzz_1e21_V_per_m2": -2.25, "asymmetry": 0.37, "isotope": "101Ru", "quadrupole_coupling_size_MHz": 25.1, "highest_NQR_line_MHz": 7.33}, "B": {"Vzz_1e21_V_per_m2": 0.17, "asymmetry": 0.8, "Vzz_axis": "at right angles to c", "isotope": "11B", "quadrupole_coupling_size_MHz": 0.166, "highest_NQR_line_MHz": 0.091}}}, "ground_state": {"method": "r²SCAN", "program": "dft", "energy_above_hull_meV_per_atom": 0, "magnetic_order": "antiferromagnetic"}, "notes_on_the_results": {"notes": ["By Löwdin's projections, B's p orbital along the axis of Vzz holds 0.89 electrons, and the two across it 0.87 each on average. These counts move charge from anions to cations, so they compare only between sites with like neighbours, and to about 0.03 electron. In our tests an imbalance of under 0.2 electron followed the gradient poorly.", "At Nb1, Nb2, Fe, Ru1, Ru2 and Ru3, a coarser mesh of k-points may change the gradient by up to a quarter, or by 0.04 × 10²¹ V/m² where it is small.", "Where the asymmetry is near 1, Vzz's sign and axis say little."]}, "run_times": {"this_property": ["r²SCAN single point with electric field gradients, 2 runs (40 atoms, spin-polarised): 47 s (112 k-points) and 61 s (198 k-points) on 16 vCPUs (AMD EPYC).", "r²SCAN single point (40 atoms, 176 k-points, spin-polarised): 94 s on 16 vCPUs (AMD EPYC).", "Together these used 54 vCPU-minutes."]}}